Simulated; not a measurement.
{"formula": "KCuO", "space_group": "I4/mmm", "property": "spin–orbit splittings at the band edges", "method": {"name": "r²SCAN with spin–orbit coupling", "program": "dft", "known_error": "In our tests on 11 semiconductors with no atom heavier than tellurium, r²SCAN's split-off energies were typically 5% under the measured ones (in Carrier and Wei, arXiv:cond-mat/0403409), while its gaps are usually too narrow, and its spin splittings have had only one test against measurement (Sakano et al., arXiv:1205.3005)."}, "notes": ["The bands, and so the gap, were made self-consistent with spin–orbit coupling, with no atom moved.", "The crystal has an inversion, which with time reversal keeps every level twofold, so no band's spins are split.", "Coordinates of k are in the reciprocal axes of the conventional cell.", "The remaining notes are on the crystal's structure and ground state.", "r²SCAN puts Cu's and Ag's filled d levels too high, so such a compound's gap is typically 0.8 to 1.5 eV too narrow, and can close."], "values": {"r²SCAN_gap_without_the_coupling_eV": 1.6, "r²SCAN_gap_with_the_coupling_eV": 1.59, "valence_top_at": "zone-boundary point k = (1, 0, 0)", "conduction_bottom_at": "Γ", "valence_spin_splitting_meV": 0, "valence_spin_splitting_coefficient_α_eV_Å": 0, "conduction_spin_splitting_meV": 0, "conduction_spin_splitting_coefficient_α_eV_Å": 0}, "structure": {"cell": {"a": 9.247, "c": 5.486}, "sites": [["K", "8i", 0.3105, 0, 0], ["Cu", "8h", 0.3608, 0.3608, 0], ["O", "8j", 0.2218, 0.5, 0]], "relaxed_in": "r²SCAN", "starting_structure": "a calculated one from the Materials Project"}, "ground_state": {"method": "r²SCAN", "program": "dft", "energy_above_hull_meV_per_atom": 0, "magnetic_order": "none"}, "notes_on_the_results": {"notes": ["Without the coupling, neither edge is a threefold level that lies clear of the other bands, so no split-off energy is given.", "The remaining notes are on the crystal's structure and ground state.", "The crystal's relaxation began in space group I-4m2 with 12 atoms in the primitive cell, and ended within 0.03 Å of the higher symmetry of space group I4/mmm."]}, "run_times": {"this_property": ["r²SCAN+SOC single point with band energies (12 atoms, 45 k-points, with a search for the band edges over many further k-points): 16 s on 16 vCPUs (AMD EPYC)."]}}